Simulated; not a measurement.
{"formula": "ZrO2", "space_group": "P2_1/c", "property": "point defect", "of": {"defect": "Zn on Zr's site"}, "method": {"name": "r²SCAN supercell at one k-point, searched from several starting structures in PBEsol, corrected for its size, and set against HSE06's band edges, with the energies of the states that are stable or nearly so from a larger supercell of 144 atoms", "program": "VASP 6.6.1, with our DFT code for the band edges and the permittivity, and pydefect 0.10.1 for the correction", "known_error": "This sort of defect wasn't checked systematically, but donors' levels deeper than 0.1 eV were 0.4 eV from measured ones on average, and anion vacancies' 0.6 eV; formation energies were 0.5 eV off for Schottky and Frenkel pairs, nearly all in halides, and a like calculation of neutral oxygen vacancies was 0.8 eV off; those tests had no larger supercell."}, "notes": ["Charges from +2 to −2 were calculated, in a supercell of 72 atoms whose images lie 9.6 Å apart. There, at one mean-value k-point, away from Γ, VASP relaxed 58 defect structures with PBEsol, and then, with r²SCAN, the best at each charge that the defect held. A relaxation stops, often at its first step in the second functional, once it is predicted to gain under 4 meV more in the first or 8 meV in the second, and that gain is counted. One that runs out of steps may have up to 50 meV left. The size correction (after Kumagai and Oba) uses a static permittivity of 17 to 23 by axis.", "The remaining notes are on the crystal's structure and ground state.", "The gap in r²SCAN is typically 20 to 30% too narrow, by our tests."], "caution": "Some of these results are doubtful; see the notes after them.", "structure": {"cell": {"a": 5.154, "b": 5.225, "c": 5.332, "beta": 99.41}, "sites": [["Zr", "4e", 0.2239, 0.0422, 0.2903], ["O", "4e", 0.0503, 0.7427, 0.5222], ["O", "4e", 0.4313, 0.1674, 0.6551]], "relaxed_in": "r²SCAN", "starting_structure": "a measured one from the Crystallography Open Database"}, "values": {"host_band_gap_eV": 5.21, "stable_charges": [0, -2], "further_charges_may_be_stable": true, "transition_levels": [{"charges": "0/-2", "above_valence_band_eV": 1.27, "below_conduction_band_eV": 3.93}], "formation_energy_with_fermi_level_at_valence_band_top_eV": {"0": 3.7, "-2": 6.24}, "formation_energy_with_fermi_level_in_mid_gap_eV": 1.04, "growth_for_these_energies": {"favours_the_defect": "most", "chemical_potentials_from_elements_at_0_K_eV": {"Zn": -2.17, "Zr": -9.03}, "in_equilibrium_with": ["O₂ gas at 1000 K and 1 bar", "solid ZnO from the Materials Project"]}}, "ground_state": {"method": "r²SCAN", "program": "our DFT code", "energy_above_hull_meV_per_atom": 0, "magnetic_order": "none"}, "notes_on_the_results": {"notes": ["Aligned by the mean electrostatic potential, HSE06's valence-band top lies 0.70 eV below r²SCAN's, and its conduction-band bottom 0.36 eV above r²SCAN's, whose gap is 4.15 eV with the supercell's settings. Unless it is said below, a deep level stays put while those edges move, so its depth changes by that edge's shift.", "With r²SCAN, VASP also relaxed the states that are stable or nearly so in a larger supercell, of 144 atoms whose images lie 12.5 Å apart, and corrected them likewise. That changed their energies by +0.06 eV at +2, +0.04 eV at +1, +0.07 eV at 0, +0.03 eV at −1, +0.03 eV at −1 with the hole trapped and +0.06 eV at −2. The results include those changes, while the structures, the relaxation that follows a capture and any other state's energy are the first cell's. Counting from the valence-band top, the first cell alone gave (+2/+1) at 0.29 eV; (+1/0) at 0.97 eV; (0/−2) at 1.28 eV. Not all of that is settled.", "The level (0/−2) takes more than one electron at once, but there the charge −1 lies 0.09 eV higher with its hole self-trapped (and its self-interaction taken out), so near that a negative U isn't shown.", "At a charge of −2, it has 6 O at 2.00 to 2.37 Å, where Zr had 7 O at 2.05 to 2.27 Å (of which 1 O is now 2.55 Å away). At a charge of 0, it has 7 O at 1.99 to 2.42 Å, where Zr had 7 O at 2.05 to 2.27 Å, and lies 0.3 Å off the site, and one O atom has moved 0.9 Å off its site, and two O have formed a bond of 1.51 Å. At a charge of +1, with one unpaired electron and 80% of the atoms' spin on two O, it has 6 O at 2.01 to 2.35 Å, where Zr had 7 O at 2.05 to 2.27 Å (of which 1 O is now 2.54 Å away), and lies 0.5 Å off the site, and one O atom has moved 1.3 Å off its site, and two O have formed a bond of 1.35 Å. At a charge of +2, it has 6 O at 2.01 to 2.25 Å, where Zr had 7 O at 2.05 to 2.27 Å (of which 1 O is now 2.55 Å away), and lies 0.5 Å off the site, and one O atom has moved 1.3 Å off its site, and two O have formed a bond of 1.32 Å.", "The following capture's numbers are only for information, and aren't settled, since one of its two states is never stable. At a charge of −1 the defect can capture an electron from the conduction-band bottom, which frees 4.02 eV. The atoms then move, by 2.1 amu^½ Å in mass-weighted distance, and give 0.97 eV to phonons, so the emission peaks at 3.05 eV. Of that relaxation, 0.29 eV is the correction for the cell's size, mostly for the ions' polarisation beyond it. The motion and its forces are only those within the cell. By the forces that set off that motion, the phonons' mean energy is 54 meV, and so the Huang–Rhys factor is 18. That makes the band 0.54 eV wide at half its height in the cold, and 0.61 eV at 300 K. The two states' parabolas cross 2.4 eV up, which is the classical barrier to capture without light. Any error in HSE06's gap passes into these energies. This capture is at the level (−1/−2), 1.18 eV above the valence-band top and 4.02 eV below the conduction-band bottom. That isn't among the levels above, since the state at a charge of −1 misses being stable by 0.09 eV where it comes nearest. In that state the hole traps itself. 60% of its orbital is on one O, with 21% in all on three more O and 6% on one Zn nearby. The first O's 2 bonds to Zr, of 2.00 Å, lengthen by 0.09 Å, and its bond to Zn, of 2.22 Å, lengthens by 0.13 Å.", "At a charge of +1, but for the move of the valence-band top to HSE06's, holes are bound hardly more deeply than in the perfect crystal, if at all, and may lie on the host. So that charge isn't counted. Whether a charge more positive than 0 is stable isn't known, since that turns on an energy that this method can't give.", "These numbers aren't settled, and are only for information. With the Fermi level at the valence-band top, the formation energy came out at 2.43 eV at a charge of +2 and 2.70 eV at +1. Counted from the valence-band top, the runs put the level (+2/+1) at 0.27 eV and the level (+1/0) at 1.00 eV.", "With the Fermi level at the valence-band top, the formation energy is 5.06 eV at a charge of −1. By these runs that charge is never stable.", "O₂ is taken as no richer than at 1000 K and 1 bar, and all else is at 0 K. With the Fermi level less than 2.09 eV below the conduction-band bottom its energy is below zero, so it would form until it had pushed the Fermi level back.", "No charge more negative than −2 was calculated, so any level at which this Zn takes electrons into its own s shell is missing. This Zn has no valence electron left to give once the defect's charge is −2, so at 0 and +2 the further holes are on the host's atoms. Only the nearest neighbours are listed, so longer bonds may be left out. HSE06 often makes so wide a gap too narrow, by a few tenths of an eV or, in the widest, by over 2 eV, so levels may lie further from one edge or both than is given, and one just inside the true gap may be missed. The edges' error also passes into the formation energies of charged states, and of those with a shallow or localised carrier.", "This defect has no settled list of stable charges in HSE06, so the functionals aren't compared on those, or on whether it has donor or acceptor levels. The one level that can be compared is (0/−2): r²SCAN and HSE06 put it 24% and 26% of the way up their gaps, and differ by 2% of the gap. Levels that aren't settled in HSE06 are left out of this comparison, and the functionals may differ more on those. These results aren't independent: the hybrid starts from r²SCAN's structures and spins and tries no other charge, and r²SCAN takes HSE06's band edges. The defect wasn't calculated in DD-RSH-CAM.", "Across a series of dopants on Zr's site in this crystal, r²SCAN, HSE06 and DD-RSH-CAM mostly agree on the trend of the levels that all three give as values. Among 13 dopants, 30 pairs of those levels have the same charges and lie at least 5% of the gap apart in some functional, and all three put 29 of these pairs in the same order. That leaves out any level that one of them doesn't settle, on which they may agree less. On whether a dopant can turn positive, negative, both or neither anywhere in the gap, they agree for 10 of the 10 whose stable charges all three give."]}, "run_times": {"this_property": ["Our DFT code, r²SCAN single point (12 atoms, 72 k-points): 8 s on 4 vCPUs (AMD EPYC).", "Our DFT code, HSE06 single point with band energies (12 atoms, 40 k-points, bands at 5 k-points): 29 s on 16 vCPUs (AMD EPYC).", "Our DFT code, r²SCAN single point with band energies (12 atoms, 126 k-points, bands at 4 k-points): 7 s on 4 vCPUs (AMD EPYC).", "Our DFT code, r²SCAN DFPT Γ-point phonons, permittivity and Born charges with their ground state (12 atoms, 72 k-points, further k-points of its own for the field's response): 28 s on 16 vCPUs (Intel Xeon).", "pydefect, finite-size charge corrections, 53 runs: 2 to 4 s each on 4 vCPUs (AMD EPYC), summing to 2.2 min.", "Its runs, timed or not, include those on the perfect crystal, and any on an element, but not those behind its hull of competing phases."]}}